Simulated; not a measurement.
{"formula": "Nb2V4C3P3", "space_group": "C2/c", "property": "electric field gradients and quadrupole couplings", "method": {"name": "r²SCAN", "program": "dft", "known_error": "In our tests on 74 crystals, 83 quadrupole couplings of various elements lay typically 10% from the measured ones, and within 25% four times in five, though small ones can be far off."}, "notes": ["The gradients are for atoms at rest. Vzz is the tensor's principal value of largest size. A coupling is the size of eQVzz/h, for the isotope's tabulated quadrupole moment Q (Stone, IAEA, INDC(NDS)-0833, 2021). A site's number counts its element's sites in the structure's order."], "caution": "Some of these results are doubtful; see the notes after them.", "structure": {"cell": {"a": 9.454, "b": 5.456, "c": 11.548, "beta": 105.78}, "sites": [["Nb", "8f", 0.0496, 0.0835, 0.8969], ["V", "8f", 0.1156, 0.4193, 0.0961], ["V", "8f", 0.2168, 0.4152, 0.4038], ["C", "4c", 0.25, 0.25, 0], ["C", "8f", 0.0858, 0.2579, 0.5], ["P", "4e", 0, 0.5617, 0.25], ["P", "8f", 0.1777, 0.0945, 0.2502]], "relaxed_in": "r²SCAN", "starting_structure": "a calculated one from the Open Quantum Materials Database"}, "values": {"sites": {"Nb": {"Vzz_1e21_V_per_m2": -1.65, "asymmetry": 0.39, "Vzz_axis": "at 49° to its shortest bond (to C)", "isotope": "93Nb", "quadrupole_coupling_size_MHz": 12.8, "highest_NQR_line_MHz": 2.1}, "V1": {"Vzz_1e21_V_per_m2": 1.23, "asymmetry": 0.65, "isotope": "51V", "quadrupole_coupling_size_MHz": 1.55, "highest_NQR_line_MHz": 0.317}, "V2": {"Vzz_1e21_V_per_m2": 1.23, "asymmetry": 0.65, "isotope": "51V", "quadrupole_coupling_size_MHz": 1.55, "highest_NQR_line_MHz": 0.317}, "C1": {"Vzz_1e21_V_per_m2": -0.54, "asymmetry": 0.97}, "C2": {"Vzz_1e21_V_per_m2": 0.48, "asymmetry": 0.23}, "P1": {"Vzz_1e21_V_per_m2": -2.87, "asymmetry": 0.85}, "P2": {"Vzz_1e21_V_per_m2": -2.89, "asymmetry": 0.84}}}, "ground_state": {"method": "r²SCAN", "program": "dft", "energy_above_hull_meV_per_atom": 48, "magnetic_order": "none"}, "notes_on_the_results": {"notes": ["By Löwdin's projections, Nb's d orbitals hold 4.21 electrons, and dxy + dx²−y² − (dxz + dyz)/2 − dz² is 0.00, with z along the axis of Vzz. These counts move charge from anions to cations, so they compare only between sites with like neighbours, and to about 0.03 electron. A positive imbalance makes Vzz more positive, but uneven p orbitals, which aren't counted, often outweigh it.", "At V1, V2, C1, C2, P1 and P2, a coarser mesh of k-points may change the gradient by up to a quarter, or by 0.04 × 10²¹ V/m² where it is small.", "Where the asymmetry is near 1, Vzz's sign and axis say little."]}, "run_times": {"this_property": ["r²SCAN single point with electric field gradients, 2 runs (24 atoms): 34 s (324 k-points) and 44 s (720 k-points) on 16 vCPUs (Intel Xeon).", "r²SCAN single point (24 atoms, 324 k-points): 39 s on 16 vCPUs (Intel Xeon).", "Together these used 31 vCPU-minutes."]}}